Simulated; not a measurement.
{"series": "Ions by the loss of H from AsH₃₋ₙ(NHMe)ₙ, in the gas", "what_changes": "the number of H ligands that NHMe replaces, n", "about": "These values are gathered from the members' own records, and the series may have further members that aren't given here. A pair of members is compared in the methods that have both. The methods disagree on it if two put it in opposite orders, each by more than any stated margin, and it's otherwise too close to tell if one is within that margin. Signs are counted likewise. A percentage is null where the mean size is within the margin. Agreement between methods doesn't show that they're right.", "quantities": [{"quantity": "the threshold at 0 K of dissociative attachment, with the electron on what is lost, in eV", "methods_and_checks": ["A threshold is the least energy that an electron has to bring for the parts at rest, with no barrier or resonance calculated, and a negative one means that the step gives out energy. Single points in PySCF, in a triple-zeta basis with diffuse functions (quadruple zeta for CCSD(T)), on ωB97X-D3(BJ) structures, with a shared spin–orbit shift and, unless the value is vertical, zero-point energy. A member may never have been made. Each ion has the lowest form that any start reached. Other isomers weren't searched for, and may lie lower. Thresholds of attachment aren't checked against measurements."], "members": [{"member": "e⁻ + AsH3 → AsH2 + H⁻", "ωB97M-V": 2.33, "PBE0-D3(BJ)": 2.45, "r²SCAN-D4": 2.38, "B2GP-PLYP-D3(BJ)": 2.52, "CCSD(T)": 2.39}, {"member": "e⁻ + AsH2(NHMe) → AsH(NHMe) + H⁻", "ωB97M-V": 2.11, "PBE0-D3(BJ)": 2.2, "r²SCAN-D4": 2.11, "B2GP-PLYP-D3(BJ)": 2.29, "CCSD(T)": 2.19}, {"member": "e⁻ + AsH(NHMe)2 → As(NHMe)2 + H⁻", "ωB97M-V": 2.16, "PBE0-D3(BJ)": 2.24, "r²SCAN-D4": 2.14, "B2GP-PLYP-D3(BJ)": 2.34, "CCSD(T)": 2.24}], "agreement": {"margin": 0.05, "all methods": {"on_each_member's_sign": {"agree": 3, "disagree": 0}, "on_each_pair's_order": {"agree": 2, "disagree": 0, "too_close_to_tell": 1}}, "PBE0-D3(BJ) against ωB97M-V": {"on_each_member's_sign": {"agree": 3, "disagree": 0}, "on_each_pair's_order": {"agree": 2, "disagree": 0, "too_close_to_tell": 1}, "mean_difference": 0.0967, "mean_absolute_difference_as_percent_of_the_mean_size": 4.4, "mean_absolute_difference_in_changes_between_members_as_percent_of_their_mean_size": 18.2}, "r²SCAN-D4 against ωB97M-V": {"on_each_member's_sign": {"agree": 3, "disagree": 0}, "on_each_pair's_order": {"agree": 2, "disagree": 0, "too_close_to_tell": 1}, "mean_difference": 0.01, "mean_absolute_difference_as_percent_of_the_mean_size": 1.1, "mean_absolute_difference_in_changes_between_members_as_percent_of_their_mean_size": 31.8}, "B2GP-PLYP-D3(BJ) against ωB97M-V": {"on_each_member's_sign": {"agree": 3, "disagree": 0}, "on_each_pair's_order": {"agree": 2, "disagree": 0, "too_close_to_tell": 1}, "mean_difference": 0.183, "mean_absolute_difference_as_percent_of_the_mean_size": 8.3, "mean_absolute_difference_in_changes_between_members_as_percent_of_their_mean_size": 4.5}, "CCSD(T) against ωB97M-V": {"on_each_member's_sign": {"agree": 3, "disagree": 0}, "on_each_pair's_order": {"agree": 2, "disagree": 0, "too_close_to_tell": 1}, "mean_difference": 0.0733, "mean_absolute_difference_as_percent_of_the_mean_size": 3.3, "mean_absolute_difference_in_changes_between_members_as_percent_of_their_mean_size": 9.1}}}, {"quantity": "the threshold at 0 K of dissociative ionisation, in eV", "methods_and_checks": ["A threshold is the least energy that an electron has to bring for the parts at rest, with no barrier or resonance calculated, and a negative one means that the step gives out energy. Single points in PySCF, in a triple-zeta basis with diffuse functions (quadruple zeta for CCSD(T)), on ωB97X-D3(BJ) structures, with a shared spin–orbit shift and, unless the value is vertical, zero-point energy. A member may never have been made. Each ion has the lowest form that any start reached. Other isomers weren't searched for, and may lie lower. The check that follows covers only the members that are marked as within it. On 16 measured thresholds of dissociative ionisation (of halomethanes, three hydrides and three carbonyls), ωB97M-V is off by a mean of 0.25 eV (2.1%), which passes the limit of 3% that was set beforehand, as do its trends."], "members": [{"member": "e⁻ + AsH3 → AsH2⁺ + H + 2 e⁻", "note": "It's within the check.", "ωB97M-V": 12.41, "PBE0-D3(BJ)": 12.53, "r²SCAN-D4": 12.72, "B2GP-PLYP-D3(BJ)": 12.38, "CCSD(T)": 12.46}, {"member": "e⁻ + AsH2(NHMe) → AsH(NHMe)⁺ + H + 2 e⁻", "ωB97M-V": 9.88, "PBE0-D3(BJ)": 9.86, "r²SCAN-D4": 9.88, "B2GP-PLYP-D3(BJ)": 9.75, "CCSD(T)": 9.86}, {"member": "e⁻ + AsH(NHMe)2 → As(NHMe)2⁺ + H + 2 e⁻", "ωB97M-V": 8.79, "PBE0-D3(BJ)": 8.72, "r²SCAN-D4": 8.7, "B2GP-PLYP-D3(BJ)": 8.66, "CCSD(T)": 8.81}], "agreement": {"margin": 0.05, "all methods": {"on_each_member's_sign": {"agree": 3, "disagree": 0}, "on_each_pair's_order": {"agree": 3, "disagree": 0}}, "PBE0-D3(BJ) against ωB97M-V": {"on_each_member's_sign": {"agree": 3, "disagree": 0}, "on_each_pair's_order": {"agree": 3, "disagree": 0}, "mean_difference": 0.01, "mean_absolute_difference_as_percent_of_the_mean_size": 0.7, "mean_absolute_difference_in_changes_between_members_as_percent_of_their_mean_size": 5.2}, "r²SCAN-D4 against ωB97M-V": {"on_each_member's_sign": {"agree": 3, "disagree": 0}, "on_each_pair's_order": {"agree": 3, "disagree": 0}, "mean_difference": 0.0733, "mean_absolute_difference_as_percent_of_the_mean_size": 1.3, "mean_absolute_difference_in_changes_between_members_as_percent_of_their_mean_size": 11.0}, "B2GP-PLYP-D3(BJ) against ωB97M-V": {"on_each_member's_sign": {"agree": 3, "disagree": 0}, "on_each_pair's_order": {"agree": 3, "disagree": 0}, "mean_difference": -0.0967, "mean_absolute_difference_as_percent_of_the_mean_size": 0.9, "mean_absolute_difference_in_changes_between_members_as_percent_of_their_mean_size": 2.8}, "CCSD(T) against ωB97M-V": {"on_each_member's_sign": {"agree": 3, "disagree": 0}, "on_each_pair's_order": {"agree": 3, "disagree": 0}, "mean_difference": 0.0167, "mean_absolute_difference_as_percent_of_the_mean_size": 0.3, "mean_absolute_difference_in_changes_between_members_as_percent_of_their_mean_size": 1.9}}}, {"quantity": "the threshold at 0 K of dissociative attachment, with the electron on what remains, in eV", "methods_and_checks": ["A threshold is the least energy that an electron has to bring for the parts at rest, with no barrier or resonance calculated, and a negative one means that the step gives out energy. Single points in PySCF, in a triple-zeta basis with diffuse functions (quadruple zeta for CCSD(T)), on ωB97X-D3(BJ) structures, with a shared spin–orbit shift and, unless the value is vertical, zero-point energy. A member may never have been made. Each ion has the lowest form that any start reached. Other isomers weren't searched for, and may lie lower. Thresholds of attachment aren't checked against measurements."], "members": [{"member": "e⁻ + AsH3 → AsH2⁻ + H", "ωB97M-V": 1.91, "PBE0-D3(BJ)": 1.87, "r²SCAN-D4": 1.89, "B2GP-PLYP-D3(BJ)": 1.9, "CCSD(T)": 1.89}, {"member": "e⁻ + AsH2(NHMe) → AsH(NHMe)⁻ + H", "ωB97M-V": 2.03, "PBE0-D3(BJ)": 2.0, "r²SCAN-D4": 2.02, "B2GP-PLYP-D3(BJ)": 2.02, "CCSD(T)": 2.01}, {"member": "e⁻ + AsH(NHMe)2 → As(NHMe)2⁻ + H", "ωB97M-V": 2.11, "PBE0-D3(BJ)": 2.1, "r²SCAN-D4": 2.11, "B2GP-PLYP-D3(BJ)": 2.1, "CCSD(T)": 2.1}], "agreement": {"margin": 0.05, "all methods": {"on_each_member's_sign": {"agree": 3, "disagree": 0}, "on_each_pair's_order": {"agree": 3, "disagree": 0}}, "PBE0-D3(BJ) against ωB97M-V": {"on_each_member's_sign": {"agree": 3, "disagree": 0}, "on_each_pair's_order": {"agree": 3, "disagree": 0}, "mean_difference": -0.0267, "mean_absolute_difference_as_percent_of_the_mean_size": 1.3, "mean_absolute_difference_in_changes_between_members_as_percent_of_their_mean_size": 15.0}, "r²SCAN-D4 against ωB97M-V": {"on_each_member's_sign": {"agree": 3, "disagree": 0}, "on_each_pair's_order": {"agree": 3, "disagree": 0}, "mean_difference": -0.01, "mean_absolute_difference_as_percent_of_the_mean_size": 0.5, "mean_absolute_difference_in_changes_between_members_as_percent_of_their_mean_size": 10.0}, "B2GP-PLYP-D3(BJ) against ωB97M-V": {"on_each_member's_sign": {"agree": 3, "disagree": 0}, "on_each_pair's_order": {"agree": 3, "disagree": 0}, "mean_difference": -0.01, "mean_absolute_difference_as_percent_of_the_mean_size": 0.5, "mean_absolute_difference_in_changes_between_members_as_percent_of_their_mean_size": 0.0}, "CCSD(T) against ωB97M-V": {"on_each_member's_sign": {"agree": 3, "disagree": 0}, "on_each_pair's_order": {"agree": 3, "disagree": 0}, "mean_difference": -0.0167, "mean_absolute_difference_as_percent_of_the_mean_size": 0.8, "mean_absolute_difference_in_changes_between_members_as_percent_of_their_mean_size": 5.0}}}]}